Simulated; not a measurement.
{"formula": "Ag2BiScSe4", "space_group": "P2/m", "property": "Seebeck coefficient against doping and temperature", "of": {"carriers": "holes"}, "method": {"name": "Boltzmann equation at a constant relaxation time, on HSE06's bands with spin–orbit coupling, as our own script fitted them to its levels and r²SCAN's", "program": "The DFT code and BoltzTraP2 26.3.1", "known_error": "In our tests on 16 doped crystals with gaps under 1 eV in r²SCAN, it missed 66 measured coefficients by 20 μV/K in the median, and nine in ten by under 70."}, "notes": ["BoltzTraP2 interpolated the bands from 647 k-points that symmetry leaves distinct, and misses further points near the edges by about 1 meV.", "Each mass is that of one parabolic band with as many holes and the same conductivity or Seebeck coefficient. Those are of the holes alone, and count the undoped crystal's own among them.", "The values without an axis are for grains of all orientations side by side. In so low a symmetry the axes are the conductivity's principal ones, which are found anew at each doping and temperature.", "While one sign of carrier conducts, the coefficient depends on how the relaxation time changes with energy, and not on its length. The second set of values has scattering in proportion to the density of states, which in doped crystals missed measurements by more, nearly always falling short, and sometimes had the wrong sign.", "Doping only moves the Fermi level in the static crystal's bands, which is crude at 10²¹ per cm³. Phonon drag and polarons are left out, and whether the crystal can be so doped or so heated isn't calculated.", "The remaining notes are on the crystal's structure and ground state.", "r²SCAN puts Cu's and Ag's filled d levels too high, so such a compound's gap is typically 0.6 to 1.1 eV too narrow, and can close.", "With spin–orbit coupling a gap in r²SCAN is usually too narrow, so it needn't be nearer the real one than the gap without."], "caution": "Some of these results are doubtful; see the notes after them.", "values": {"net_doping_per_cm3": [1e+18, 1e+19, 1e+20, 1e+21], "seebeck_coefficient_microvolt_per_K": {"300 K": [337, 162, 64, 41], "600 K": [458, 270, 148, 72], "900 K": [406, 368, 215, 96]}, "seebeck_coefficient_with_scattering_by_density_of_states_microvolt_per_K": {"300 K": [270, 109, 4, 26], "600 K": [370, 182, 32, 30], "900 K": [362, 242, 76, 29]}, "seebeck_coefficient_by_axis_microvolt_per_K": {"best conducting": {"300 K": [339, 163, 55, 38], "600 K": [448, 258, 119, 66], "900 K": [446, 340, 181, 88]}, "second": {"300 K": [336, 162, 82, 46], "600 K": [478, 294, 186, 82], "900 K": [391, 407, 250, 107]}, "third": {"300 K": [328, 154, 98, 40], "600 K": [488, 309, 224, 73], "900 K": [286, 438, 283, 97]}}, "conductivity_over_relaxation_time_1e18_per_ohm_m_s": {"300 K": [0.13, 1.3, 11, 79], "600 K": [0.12, 1.2, 10, 75], "900 K": [0.14, 1.0, 9.4, 70]}, "conductivity_over_relaxation_time_by_axis_1e18_per_ohm_m_s": {"best conducting": {"300 K": [0.29, 2.9, 24, 110], "600 K": [0.26, 2.6, 21, 100], "900 K": [0.27, 2.1, 17, 96]}, "second": {"300 K": [0.059, 0.56, 5.3, 73], "600 K": [0.056, 0.56, 5.7, 68], "900 K": [0.08, 0.57, 5.8, 63]}, "third": {"300 K": [0.047, 0.43, 3.6, 59], "600 K": [0.044, 0.43, 4.7, 56], "900 K": [0.078, 0.5, 5.4, 52]}}, "undoped_seebeck_coefficient_microvolt_per_K": {"600 K": 62, "900 K": 72}, "undoped_seebeck_coefficient_with_scattering_by_density_of_states_microvolt_per_K": {"600 K": 194, "900 K": 221}, "undoped_seebeck_coefficient_by_axis_microvolt_per_K": {"best conducting": {"600 K": 374, "900 K": 249}, "second": {"600 K": -447, "900 K": -216}, "third": {"600 K": -127, "900 K": -13}}, "undoped_conductivity_over_relaxation_time_1e18_per_ohm_m_s": {"600 K": 0.0037, "900 K": 0.088}, "undoped_conductivity_over_relaxation_time_by_axis_1e18_per_ohm_m_s": {"best conducting": {"600 K": 0.006, "900 K": 0.14}, "second": {"600 K": 0.0029, "900 K": 0.07}, "third": {"600 K": 0.0022, "900 K": 0.055}}, "undoped_carriers_of_each_sign_per_cm3": {"600 K": 1.7e+16, "900 K": 4.9e+17}, "fermi_level_below_the_valence_band_top_eV": {"300 K": [-0.03, 0.05, 0.22, 0.44], "600 K": [-0.13, 0.0, 0.18, 0.44], "900 K": [-0.25, -0.08, 0.13, 0.42]}, "conductivity_mass_in_electron_masses": {"300 K": [0.21, 0.22, 0.25, 0.36], "600 K": [0.23, 0.24, 0.27, 0.38], "900 K": [0.27, 0.27, 0.3, 0.4]}, "seebeck_mass_in_electron_masses": {"300 K": [0.3, 0.32, 0.47, 1.4], "600 K": [0.38, 0.4, 0.64, 1.2], "900 K": [0.57, 0.59, 0.78, 1.1]}, "highest_power_factor_over_relaxation_time_1e10_W_per_m_K2_s": {"300 K": 19, "600 K": 48, "900 K": 74}, "doping_at_that_power_factor_per_cm3": {"300 K": 5e+20, "600 K": 5e+20, "900 K": 6e+20}, "seebeck_coefficient_at_that_power_factor_microvolt_per_K": {"300 K": 67, "600 K": 104, "900 K": 130}, "with_a_coefficient_of_at_least_100_microvolt_per_K": {"highest_power_factor_over_relaxation_time_1e10_W_per_m_K2_s": {"300 K": 3.6}, "doping_at_that_power_factor_per_cm3": {"300 K": 2e+19}, "seebeck_coefficient_at_that_power_factor_microvolt_per_K": {"300 K": 114}}, "gap_of_these_bands_eV": 0.7}, "structure": {"cell": {"a": 6.968, "b": 4.046, "c": 7.096, "beta": 109.87}, "sites": [["Ag", "1a", 0, 0, 0], ["Ag", "1f", 0, 0.5, 0.5], ["Bi", "1e", 0.5, 0.5, 0], ["Sc", "1g", 0.5, 0, 0.5], ["Se", "2m", 0.2508, 0, 0.7313], ["Se", "2n", 0.2623, 0.5, 0.267]], "relaxed_in": "r²SCAN", "starting_structure": "a calculated one from the Alexandria database"}, "ground_state": {"method": "r²SCAN", "program": "dft", "energy_above_hull_meV_per_atom": 35, "magnetic_order": "none"}, "notes_on_the_results": {"notes": ["The bands are r²SCAN's, corrected by a fit to HSE06's own levels at 42 k-points. Near the edges the fit misses a point that is left out of it by about 6 meV, on average.", "The bands have a gap of 0.70 eV, against a gap of 0.47 eV in r²SCAN with spin–orbit coupling. HSE06 was made self-consistent on a thin k-mesh, which can widen a narrow gap by about 0.05 eV.", "Within 0.3 eV of their top, the valence bands have maxima at the zone-boundary point k = (0, 0.5, 0) (one valley) and at a point near k = (0.25, 0.18, 0.27) (4 valleys, 0.29 eV lower). Here k is in the reciprocal axes of the conventional cell. Valleys with a barrier of under 15 meV between them count as one.", "The undoped crystal's own electrons and holes change the coefficient by 10 μV/K or more up to 10¹⁸ per cm³ at 900 K, and the second set's often at heavier doping and lower temperature too. Those values hang on the gap, and on giving electrons and holes the same relaxation time.", "The undoped values hang on the gap, and the coefficient above all on the assumption that electrons and holes have the same relaxation time. At 600 K they hold only for a perfect crystal, since a real one's defects can outnumber so few carriers. At 300 K the gap is too wide for the sums to give them.", "The highest power factor is sought among the dopings of 10¹⁷ to 10²¹ per cm³ that give the coefficient the carriers' own sign, and leave the Fermi level within 0.5 eV of the gap. At 300 K its coefficient is under 100 μV/K in size, so the carriers' own conduction of heat would leave a poor thermoelectric."]}, "run_times": {"this_property": ["r²SCAN+SOC single point with band energies, 11 runs (8 atoms, 96 k-points): from 9 s (bands at 10 k-points) to 80 s (bands at 99 k-points) on 16 vCPUs, summing to 5.3 min.", "Gaussian-process model of a hybrid's correction to the bands, 3 runs: 2 s each on 4 vCPUs (AMD EPYC), summing to 6 s.", "HSE06+SOC single point with band energies, 2 runs (8 atoms, 16 k-points, light settings): 61 s (bands at 18 k-points) and 2.5 min (bands at 14 k-points) on 16 vCPUs.", "BoltzTraP2, band interpolation and Boltzmann transport (8 atoms, 4 bands, 647 irreducible k-points): 39 s on 4 vCPUs (AMD EPYC).", "BoltzTraP2, band interpolation and search for valleys (8 atoms, 4 bands, 647 irreducible k-points): 32 s on 4 vCPUs (AMD EPYC).", "Together these used 2.5 vCPU-hours."]}}